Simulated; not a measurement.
{"film": "amorphous La₂Hf₂O₇", "gas": "He", "method": "Plane-wave PAW DFT in VASP 6.6.1, at Γ, in fixed periodic cells with one neutral molecule or atom of the gas. The learned potential PET-MAD-S 1.6, with D3, proposed the sites and paths, and chose the optimiser's steps. Any structure here was then relaxed on r²SCAN+rVV10's own forces, with a cutoff of 400 eV and VASP's standard PAW datasets for most non-metals. Those settings also gave the vibrations, and leave multiple bonds such as N₂'s about 1% too long. Energies are single points at those structures, with more accurate datasets and a cutoff of 600 eV, in r²SCAN+rVV10, rev-vdW-DF2, PBE0-D3(BJ) and r²SCAN. The last lacks long-range dispersion, and any of them may prefer another site or path than the first's. Spin is assumed to be absent. Energies have no zero-point or thermal term, unless they say so.", "cells": "The film is modelled by 6 periodic cells, with no surface, which were chosen from 8 for a low energy and a wide gap. First the learned potential PET-MAD-S 1.6 quenched them from the melt at a median of about 80 K/ps, with springs to keep hot anions from pairing. r²SCAN, in an earlier build of our DFT code, then aged each by keeping whichever of over 100 local disturbances lowered it, and r²SCAN+rVV10 relaxed it to zero stress. This case tried 5 of them, with their atoms relaxed again in VASP.", "check_against_measurements": "This case has no verdict of its own. r²SCAN+rVV10's medians, with zero-point energy, were compared with measurements by marks that were set beforehand. For He, Ne, H₂, O₂, Ar and N₂ in plain, melt-quenched amorphous SiO₂ they're 0.07 eV from silica glass's heats of solution on average, and five bind too strongly. That passes the mark of 0.1 eV, but is 64% of their mean size, so it shows little more than that they're small. SiO₂ of ordinary density that was built by bond switching does the same.", "known_errors": "These are in r²SCAN+rVV10, with percentages of the values' mean size. A case's cells scatter by 0.12 eV (33%) on average, as a standard deviation, so a median of five is itself rough. In cells of 22 films, nearly all of light elements, eight k-points, relaxing at the final settings, or single points in a second code (our DFT code) each moved the value by at most 0.006 eV (under 2%) on average, as did eight copies of the cell with one molecule, in the learned potential. A harder search from another seed found a site more than 0.05 eV lower in 1 of 30 cells, by 0.38 eV (57% of that one).", "film_alone": {"atoms_in_a_cell": {"Hf": 20, "La": 20, "O": 70}, "density_g_per_cm3": 7.75, "median_gap_at_Γ_eV": {"r²SCAN+rVV10": 4.24, "rev-vdW-DF2": 3.59, "PBE0-D3(BJ)": 5.96, "r²SCAN": 4.13}}, "definitions": "A cell's energy of solution is that of moving one molecule or atom from the vacuum to the lowest site found in that cell, and is negative where it binds. The gas has to stay whole, with no new covalent bond, though it may bind to a metal's ion, and H₂O, NH₃, HF and H₂ to any cation. The potential relaxed it from dozens of starts in each cell, and r²SCAN+rVV10 from the lowest few of those. A real film also has rare sites that cells so small lack, which could hold the first of a gas more tightly. The gas's vibrations are harmonic, with the film held. One whose force constant is negative or under 0.05 eV/Å² is listed as soft, and is raised to that wherever it's used. The film's strain energy is that of its atoms as they stand, with the gas taken away, minus the relaxed film's. Two of the film's atoms count as bonded up to 0.33 Å beyond their covalent radii's sum, but not a metal to a metal, Si or Ge, nor two cations that only share an edge. A bond is listed as broken or made only if their distance also changes by more than 0.5 Å.", "cells_with_a_value": 2, "doubts": ["Some of these results are doubtful; see the notes after them."], "median_energy_of_solution_eV": {"r²SCAN+rVV10": 0.17, "rev-vdW-DF2": 0.22, "PBE0-D3(BJ)": 0.18, "r²SCAN": 0.24}, "methods_with_dispersion_agree": {"on_the_sign": true, "spread_eV": 0.05, "as_a_percent_of_r²SCAN+rVV10's": 29}, "r²SCAN+rVV10's_median_with_the_gas's_zero-point_energy_eV": 0.22, "by_cell": {"cell 2": {"energy_above_the_free_gas_eV": {"r²SCAN+rVV10": 0.24, "rev-vdW-DF2": 0.29, "PBE0-D3(BJ)": 0.24, "r²SCAN": 0.3}, "r²SCAN+rVV10": {"zero-point_energy_above_the_free_gas's_eV": 0.05, "gas's_wavenumbers_per_cm": [120, 290, 400], "nearest_contacts_Å": "He···O 2.47, He···O 2.53, He···La 2.61, He···O 2.64, He···O 2.65, He···O 2.66", "gas's_Bader_charge": -0.03, "from_its_centre_to_the_untouched_film's_nearest_atom_Å": 2.44, "film's_largest_move_Å": "O 0.07", "film's_strain_energy_eV": 0.02, "film's_bonds_changed": "none", "film's_atoms_within_4_Å_of_that_centre": "O -1.23 -1.84 1.11; O 0.54 2.16 -1.21; La 1.21 -0.12 -2.31; O -1.44 1.36 1.75; O 1.89 -0.62 1.76; O 0.27 -2.18 -1.50; La -0.22 -0.40 2.87; La -2.99 0.00 0.46; O -2.71 -0.64 -1.76; Hf -0.48 -3.32 -0.07; O 1.71 2.30 1.77; La -0.47 3.24 0.94; O -3.02 1.88 -1.20; O -0.38 0.79 -3.81; O 3.49 0.74 -1.65"}}, "cell 3": {"energy_above_the_free_gas_eV": {"r²SCAN+rVV10": 0.11, "rev-vdW-DF2": 0.15, "PBE0-D3(BJ)": 0.12, "r²SCAN": 0.17}, "r²SCAN+rVV10": {"zero-point_energy_above_the_free_gas's_eV": 0.05, "gas's_wavenumbers_per_cm": [150, 250, 330], "nearest_contacts_Å": "He···O 2.58, He···O 2.59, He···O 2.66, He···O 2.67, He···O 2.74, He···La 2.74", "gas's_Bader_charge": -0.03, "from_its_centre_to_the_untouched_film's_nearest_atom_Å": 2.48, "film's_largest_move_Å": "O 0.10", "film's_strain_energy_eV": 0.01, "film's_bonds_changed": "none", "film's_atoms_within_4_Å_of_that_centre": "O 2.13 -0.74 1.25; O -2.22 1.01 0.86; O 2.07 1.14 -1.23; O -0.47 2.51 -0.77; O -0.47 -2.53 -0.95; La -2.38 -1.37 0.04; O -1.80 -0.60 -2.14; O -0.12 0.46 3.11; La 1.57 -2.84 0.17; Hf 3.28 0.32 0.05; Hf -0.17 -1.82 -2.84; O 1.88 -1.58 -2.42; La -1.34 1.76 -2.71; Hf 1.41 -0.91 3.13; Hf -1.71 3.08 0.70; O 0.39 0.07 -3.58; Hf -2.06 0.75 2.85; O 0.50 -2.61 2.48; O -2.42 -1.33 2.64; Hf 2.40 0.45 -3.14"}}}, "notes_on_the_results": {"doubts": ["There is no value in cells 1, 4 and 5. The film's own relaxation didn't converge.", "In cell 2, 3 of r²SCAN+rVV10's relaxations to a site didn't converge, so a lower site may have been missed.", "In cell 3, 1 of r²SCAN+rVV10's relaxations to a site didn't converge, so a lower site may have been missed."]}, "run_times": ["r²SCAN+rVV10 relaxation and vibrations of the free gas, in VASP (1 atoms): 45 s on 16 vCPUs (AMD EPYC).", "single points in r²SCAN+rVV10, then rev-vdW-DF2, then r²SCAN, then PBE0-D3(BJ), in VASP, 7 runs (1 to 111 atoms): 185 to 26,158 s each on 16 vCPUs (AMD EPYC, Intel Xeon).", "a relaxation of the film alone, in VASP, with no result, 3 runs: 7,528 to 8,839 s each on 16 vCPUs (AMD EPYC, Intel Xeon).", "r²SCAN+rVV10 relaxation of the film alone, in VASP, 2 runs (110 atoms): 914 to 8,326 s each on 16 vCPUs (AMD EPYC).", "the search for sites and paths with the learned potential PET-MAD-S 1.6, 2 runs (111 atoms): 1,631 to 2,615 s each on 16 vCPUs (AMD EPYC, Intel Xeon).", "r²SCAN+rVV10 relaxation of the gas at a site, in VASP, 8 runs (111 atoms): 733 to 14,641 s each on 16 vCPUs (AMD EPYC, Intel Xeon).", "r²SCAN+rVV10 search for the saddle at a top, in VASP, 6 runs (111 atoms): 1,899 to 27,801 s each on 16 vCPUs (AMD EPYC, Intel Xeon).", "a search for the saddle at a top, in VASP, with no result as it passed its time limit, 3 runs: 28,804 s each on 16 vCPUs (AMD EPYC).", "r²SCAN+rVV10 search for the saddle at a top, in VASP, 3 runs (111 atoms): 10,799 to 27,156 s each on 32 vCPUs (AMD EPYC, Intel Xeon).", "r²SCAN+rVV10 relaxations from both sides of the highest top, in VASP (111 atoms): 16,528 s on 16 vCPUs (Intel Xeon).", "single points in r²SCAN+rVV10, in VASP, 4 runs (110 atoms): 1,092 to 6,196 s each on 16 vCPUs (AMD EPYC, Intel Xeon).", "r²SCAN+rVV10 vibrations of the gas in the held film, in VASP, 4 runs (111 atoms): 6,331 to 9,067 s each on 16 vCPUs (AMD EPYC, Intel Xeon).", "a relaxation of the film alone, in VASP, with no result as it passed its time limit: 21,604 s on 16 vCPUs (Intel Xeon).", "a relaxation of the film alone, in VASP, with no result: 6,787 s on 32 vCPUs (Intel Xeon).", "relaxations from both sides of a top, in VASP, with no result as it passed its time limit: 28,804 s on 16 vCPUs (AMD EPYC).", "r²SCAN+rVV10 relaxations from both sides of the highest top, in VASP (111 atoms): 17,219 s on 32 vCPUs (AMD EPYC)."]}